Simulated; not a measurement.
{"formula": "Cs3Nb2AsSe11", "space_group": "Cc", "property": "Bader charges", "method": {"name": "r²SCAN+rVV10, with Bader's analysis of the density", "program": "our DFT code", "known_error": "In our tests on over 100 crystals, our DFT code's and VASP's mean charges of an element differed by 0.01 e in the median, and by about 0.3 e at most, in perchlorates, where our DFT code's match a calculation with all the electrons."}, "notes": ["Sites are numbered by element in the order of the structure's list, and are given only where an element's atoms differ by 0.05 e or more.", "A Bader charge is not an oxidation state: in a salt it's usually smaller, and in an alloy it also counts how the atoms share the space.", "Our own script averages the atoms' charges, and gives any maximum of the density on a bond between two like atoms of a non-metal or metalloid to those atoms.", "The remaining notes are on the crystal's structure and ground state.", "The gap in r²SCAN+rVV10 is typically 20 to 30% too narrow, by our tests."], "values": {"mean_charges_e": {"Cs": 0.81, "Nb": 1.73, "As": 0.44, "Se": -0.57}, "charges_of_unlike_sites_e": {"Se1": -0.8, "Se2": -0.51, "Se3": -0.64, "Se4": -0.83, "Se5": -0.49, "Se6": -0.47, "Se7": -0.43, "Se8": -0.43, "Se9": -0.44, "Se10": -0.68, "Se11": -0.61}, "mean_basin_volumes_Å3": {"Cs": 37.4, "Nb": 13.3, "As": 25.2, "Se": 33.1}}, "structure": {"cell": {"a": 15.275, "b": 13.748, "c": 10.223, "beta": 98.51}, "sites": [["Cs", "4a", 0, 0.0682, 0], ["Cs", "4a", 0.1064, 0.4217, 0.7595], ["Cs", "4a", 0.2501, 0.0761, 0.6695], ["Nb", "4a", 0.1967, 0.2325, 0.2742], ["Nb", "4a", 0.3784, 0.2998, 0.0877], ["As", "4a", 0.4628, 0.1658, 0.8279], ["Se", "4a", 0.0268, 0.1659, 0.6712], ["Se", "4a", 0.0874, 0.31, 0.0856], ["Se", "4a", 0.1132, 0.3379, 0.4324], ["Se", "4a", 0.1305, 0.0868, 0.3299], ["Se", "4a", 0.2024, 0.2122, 0.0195], ["Se", "4a", 0.2929, 0.4608, 0.029], ["Se", "4a", 0.3005, 0.4055, 0.2478], ["Se", "4a", 0.3229, 0.2586, 0.4736], ["Se", "4a", 0.3638, 0.1716, 0.2918], ["Se", "4a", 0.3907, 0.1115, 0.013], ["Se", "4a", 0.3954, 0.3221, 0.8352]], "relaxed_in": "r²SCAN+rVV10", "starting_structure": "a measured one from the Crystallography Open Database"}, "ground_state": {"method": "r²SCAN+rVV10", "program": "our DFT code", "energy_above_hull_meV_per_atom": 0, "magnetic_order": "none"}, "run_times": {"this_property": ["Our DFT code, r²SCAN+rVV10 single point with Bader charges (34 atoms, 48 k-points): 90 s on 16 vCPUs (AMD EPYC)."]}}